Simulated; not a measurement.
{"formula": "CrNi2Pd6", "space_group": "C2/m", "property": "relaxed structure and formation energy", "method": {"name": "r²SCAN", "program": "dft", "known_error": "On magnetic metals in our tests, it missed measured formation enthalpies by 0.08 eV per atom and volumes by 2% on average. Its competing phases and elements may have used any of our builds. Put on one zero, their energies agreed within 0.13 meV per atom in nine of ten, but about one magnetic run in fifty ended in another state."}, "notes": ["A learned potential took the relaxation's first steps, and DFT finished it. No distortion of lower symmetry was looked for, except any that an order of spins or orbitals brings, so the crystal may be unstable against one.", "The hull is built from a list of measured and predicted phases of these elements, in the same method. Most of those were relaxed by a learned potential and then loosely by DFT, which in a few left the potential's cell as it was.", "In our tests the cohesive energies of 22 transition metals missed by 0.4 eV per atom on average, and a compound carries its elements' errors in proportion.", "The states at the Fermi level are averaged over about 0.1 eV.", "A label such as Pd1 counts that element's sites, in the structure's order.", "Our list of phases has no other structure of this formula, so none was compared.", "r²SCAN puts the magnetic metals Cr, Fe and Co too low in energy beside many of their compounds, so one that has been made can seem unstable, most of all where that element is among its competing phases. In our tests, the formation energies of CoSb, Co₂P, Zr₂Co, HfCo₂, FeGe, FeSi and Cr₃Si lay about 0.1 to 0.2 eV per atom above measured ones, but those of Pt's alloys with Cr or Fe (CrPt₃, FePt, FePt₃ and Fe₃Pt) lay about as far below.", "r²SCAN can give a metal moments that are too large, or that the real one lacks, and can choose the wrong order."], "caution": "Some of these results are doubtful; see the notes after them.", "values": {"formation_energy_eV_per_atom": -0.03, "energy_above_hull_meV_per_atom": 52, "cohesive_energy_eV_per_atom": 4.18, "band_gap_eV": 0.0, "states_at_fermi_level_per_eV_per_atom": 0.92, "unenhanced_sommerfeld_coefficient_mJ_per_K2_per_mol_of_atoms": 2.18, "density_g_per_cm3": 10.6, "volume_Å3_per_atom": 14.07, "magnetic_order": "ferrimagnetic", "kind_of_order_is_decided_in_this_method": false, "net_moment_μB_per_formula_unit": 0.63, "dimensions_of_bonding": 3, "is_polar": false, "nearest_neighbours_Å": {"Cr–Pd": 2.58, "Ni–Pd": 2.63}, "neighbours": {"Cr": "8 Pd (2 at 2.58, 4 at 2.65 and 2 at 2.74 Å) and 4 Ni at 2.79 Å [cuboctahedron]", "Ni": "10 Pd at 2.63 to 2.75 Å and 2 Cr at 2.79 Å [cuboctahedron]", "Pd1": "1 Cr at 2.58 Å, 3 Ni (2 at 2.66 and 1 at 2.67 Å) and 8 Pd at 2.69 to 2.84 Å [cuboctahedron]", "Pd2": "3 Ni (1 at 2.63 and 2 at 2.70 Å) and 9 Pd at 2.69 to 2.78 Å [cuboctahedron]", "Pd3": "4 Ni (1 at 2.63, 1 at 2.73 and 2 at 2.75 Å), 3 Cr (2 at 2.65 and 1 at 2.74 Å) and 5 Pd (2 at 2.71 and 3 at 2.74 Å) [cuboctahedron]"}, "shortest_distances_of_other_pairs_Å": {"Cr–Cr": 3.91, "Ni–Ni": 3.91}, "lowest_mixture_of_other_formulas": [{"formula": "CrPd3", "space_group": "Pm-3m", "share_of_atoms": 0.444, "formation_energy_eV_per_atom": -0.161, "structure_is_from": "the Materials Project"}, {"formula": "NiPd3", "space_group": "P4/mmm", "share_of_atoms": 0.444, "formation_energy_eV_per_atom": -0.023, "structure_is_by_analogy": true}, {"formula": "Ni", "share_of_atoms": 0.111}], "energy_above_that_mixture_meV_per_atom": 52}, "structure": {"cell": {"a": 8.444, "b": 3.906, "c": 7.995, "beta": 106.23}, "sites": [["Cr", "2a", 0, 0, 0], ["Ni", "4i", 0.3274, 0, 0.771], ["Pd", "4i", 0.0025, 0, 0.3234], ["Pd", "4i", 0.333, 0, 0.4443], ["Pd", "4i", 0.3373, 0, 0.1032]], "relaxed_in": "r²SCAN", "before_relaxation": {"source": "a calculated one from the Alexandria database", "space_group": "C2/m", "cell": {"a": 8.5, "b": 3.903, "c": 8.099, "beta": 106.83}, "sites": [["Cr", "2a", 0, 0, 0], ["Ni", "4i", 0.3338, 0, 0.7796], ["Pd", "4i", 0.0002, 0, 0.322], ["Pd", "4i", 0.3317, 0, 0.4428], ["Pd", "4i", 0.3346, 0, 0.1056]]}}, "notes_on_the_results": {"notes": ["The formation energy is relative to antiferromagnetic bcc Cr, ferromagnetic fcc Ni and fcc Pd (ferromagnetic in r²SCAN, unlike the real metal; the moments lower that metal by about 10 meV per Pd atom).", "The magnetic order is undecided, since the lowest states are too close to rank with confidence."]}, "run_times": {"relaxation_and_ground_state": ["The learned potential PET-OMat, first guess at the structure, which DFT may not use (9 atoms): 16 s on 4 vCPUs (AMD EPYC).", "r²SCAN single point, 2 runs (9 atoms): 16 s (72 k-points, spin-polarised) and 22 s (384 k-points, light settings) on 4 vCPUs (Intel Xeon).", "r²SCAN single point, 17 runs (spin-polarised): from 9 s (9 atoms, 384 k-points, light settings) to 63 s (36 atoms, 120 k-points, light settings) on 16 vCPUs, summing to 7.9 min.", "r²SCAN relaxation, 2 runs (9 atoms, 300 k-points, spin-polarised): 17 s (5 steps) and 48 s (6 steps) on 16 vCPUs (AMD EPYC).", "r²SCAN single point with band energies, 2 runs (9 atoms, 768 k-points, spin-polarised): 27 s (bands at 266 k-points) and 32 s (bands at 267 k-points) on 16 vCPUs (AMD EPYC).", "Together these used 2.7 vCPU-hours."]}}